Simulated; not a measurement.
{"series": "Guests making the same hops into vacancies of amorphous Ta₂N, in which only the guest changes", "guest": "Ru", "host": "amorphous Ta₂N", "what": "One Ru atom on a site of Ta, hopping into a vacancy of that site's element beside it. A real glass needn't diffuse by vacancies, which can close up, above all when it's warm.", "method": "Plane-wave PAW DFT in our DFT code, in neutral cells at the host's own lattice, with a Gaussian smearing of 0.1 eV and no vibrational terms. r²SCAN relaxed the atoms to about 0.025 eV/Å, and ran climbing-image elastic bands to 0.06, at the one k-point (¼, ¼, ¼) and without the program's default test that a top has only one unstable direction. Its energies are single points with a search for lower electronic states, on a shifted 2×2×2 mesh, with a smooth cutoff centred on 510 eV, and are extrapolated to no smearing. PBEsol and RPBE have the same structures, scaled to the host's volume in that functional, with no relaxation or search of their own, so a very low barrier can come out negative. They start from r²SCAN's state, or for a foreign guest from V to Ni afresh, with a moment on it.", "search": "The learned potential PET-MAD-S 1.6 tried 24 random vacancies, each with up to three of its nearest like atoms. 23 stayed open at both ends of a hop with a barrier, and each took its easiest such hop. r²SCAN ran 12 of them for the host's own atom, and these are among those that it confirmed. So they aren't a fair sample of all its sites, and probably favour that atom over a guest. A guest starts from that atom's band. The potential also relaxed three bowed paths for it, and r²SCAN ran the lowest that went another way, if that was about as low. Other neighbours' hops, and the vacancy's way back round the guest, weren't tried.", "definitions": "The substitution energy is that of exchanging a host atom for the guest, with both elements as reservoirs. It and the binding count from any lower state to which the host relaxed once its atom was put back (host_settled_by_eV). A vacancy's formation energy is against its own element too. The binding is positive where the guest makes the vacancy cheaper to form. The barrier is the path's top over its start. The activation over the host's own atom is the guest's barrier, less that atom's on the same hop and less the binding. An element's reference is its crystal, relaxed in each functional: hexagonal close-packed Ru; body-centred cubic Ta. A rate is (kT/h) exp(−barrier/kT), with that prefactor assumed, for a guest that is already at the start. It ignores the hop back, and so is no rate of diffusion. Neighbours lie within 0.45 Å of the sum of the two covalent radii. Charges and volumes are Bader's, and are null where the program warned of unstable basins at or beside the guest, and for Be, whose charges proved erratic. Moments are Hirshfeld's, and in a host that is otherwise no magnet a small one on the cell alone may be an artefact. atoms_near lists those within 3.6 Å of the guest, by their x, y and z from it in Å. band is at the one k-point, and gives each image's distance of the guest from its start in Å, and its energy in eV. Of the other bands, an unfinished one was usually stopped as too high, so its top is no saddle, and one to no well ends under 0.05 eV below its top. band's_warnings are the program's own codes. estimated_change_at_a_relaxed_volume_eV comes from the pressures and the bulk modulus, and isn't included in any value.", "lab_check": "This sort of host hasn't been checked. In metallic glasses, changes between guests in the main method's mean activation over the host's own atom missed those in measured activation energies of diffusion by 105% of their size.", "known_errors": "Sites differ, and one guest's barriers in one host scatter by a median 60% of their mean. A missed path leaves a barrier too high. Twice as many bowed paths from another seed moved 48 barriers by a mean of 0.000 eV (0.0% of their mean size). Going from the one k-point to the mesh moved 1309 barriers of voids and vacancies by a mean of 0.05 eV (5% of their mean size), and a 3×3×3 mesh then moved 16 voids' barriers by a mean of 0.02 eV (1% of their mean size). VASP's r²SCAN, on the same structures, differed from 23 barriers by a mean of 0.005 eV (0.5% of their mean size). The test of a top's order left 13 voids' barriers unchanged, 12 of them in metallic glasses. Three more, in trial cells of nitrides, gave no comparison, as the repeat found a lower start. No larger cell was tried.", "the_host": {"cells": "3 periodic cells with no surface, chosen from four or five for a low energy and no strong Bragg peak, though so small a cell can be partly ordered or demixed. Learned potentials quenched them from the melt (NEP89, under 1 GPa, at about 600 K/ps; PET-MAD-S 1.6 at about 3000 K/ps), with springs to keep hot anions from pairing. The learned PET-MAD-S 1.6 annealed each briefly and kept whichever of 460 or more local disturbances, swaps of unlike atoms among them, lowered it, and r²SCAN relaxed it to about zero stress. Such a glass can still settle further, and a deposited film can be more porous, less pure or crystalline.", "atoms_in_a_cell": {"N": 36, "Ta": 72}, "in_r²SCAN_without_spin": {"density_g_cm3": 14.87, "one_cell's_rough_bulk_modulus_GPa": 240, "states_at_the_Fermi_level_per_eV_and_atom": 0.42, "mean_Bader_charges_e": {"N": -1.76, "Ta": 0.88}}}, "over_the_hops": {"on_Ta_sites": {"substitution_energy_eV": {"count": 4, "mean": {"r²SCAN": 1.05, "PBEsol": 1.16, "RPBE": 1.0}, "r²SCAN's_range": [0.33, 2.11], "r²SCAN's_standard_error": 0.42, "methods'_agreement_beyond_0.05_eV": {"on_each_member's_sign": {"agree": 4, "disagree": 0}, "on_each_pair's_order": {"agree": 6, "disagree": 0}}}, "binding_to_the_vacancy_eV": {"count": 2, "mean": {"r²SCAN": -0.11, "PBEsol": -0.17, "RPBE": -0.1}, "r²SCAN's_range": [-0.34, 0.11], "r²SCAN's_standard_error": 0.22, "methods'_agreement_beyond_0.05_eV": {"on_each_member's_sign": {"agree": 2, "disagree": 0}, "on_each_pair's_order": {"agree": 1, "disagree": 0}}}, "barrier_eV": {"count": 3, "mean": {"r²SCAN": 0.39, "PBEsol": 0.39, "RPBE": 0.4}, "r²SCAN's_range": [0.11, 0.64], "r²SCAN's_standard_error": 0.16, "methods'_agreement_beyond_0.05_eV": {"on_each_member's_sign": {"agree": 3, "disagree": 0}, "on_each_pair's_order": {"agree": 3, "disagree": 0}}}, "activation_over_the_host's_own_atom_eV": {"count": 2, "mean": {"r²SCAN": -0.12, "PBEsol": -0.06, "RPBE": -0.14}, "r²SCAN's_range": [-0.19, -0.06], "r²SCAN's_standard_error": 0.06, "methods'_agreement_beyond_0.05_eV": {"on_each_member's_sign": {"agree": 1, "disagree": 0, "too_close_to_tell": 1}, "on_each_pair's_order": {"agree": 0, "disagree": 1}}}}}, "hops": [{"hop": 1, "cell": 1, "between_sites_of": "Ta", "no_binding": "Beside the vacancy the guest led to an arrangement that is lower for the host's own atom too, and that gain would count as binding.", "doubts": ["At the start, the guest lies over 1 Å from its place in the hop of the host's own atom."], "barrier_eV": {"r²SCAN": 0.44, "PBEsol": 0.45, "RPBE": 0.48}, "end_over_start_eV": {"r²SCAN": -1.44, "PBEsol": -1.25, "RPBE": -1.28}, "substitution_energy_eV": {"r²SCAN": 0.42, "PBEsol": 0.53, "RPBE": 0.39}, "barrier_of_the_host's_own_atom_eV": {"r²SCAN": 0.29, "PBEsol": 0.47, "RPBE": 0.35}, "vacancy's_formation_energy_with_no_guest_eV": {"r²SCAN": 2.66, "PBEsol": 2.77, "RPBE": 2.37}, "log10_of_the_hop's_rate_per_s": {"100 °C": {"r²SCAN": 7.0, "PBEsol": 6.8, "RPBE": 6.4, "spread": 0.6}, "400 °C": {"r²SCAN": 9.9, "PBEsol": 9.8, "RPBE": 9.6, "spread": 0.3}}, "in_r²SCAN": {"with_no_vacancy": {"distance_from_the_site_Å": 0.6, "neighbours": {"N": {"count": 2, "shortest_Å": 2.02, "mean_Å": 2.06}, "Ta": {"count": 10, "shortest_Å": 2.6, "mean_Å": 2.98}}, "charge_e": -0.55, "volume_Å³": 18.2, "moment_μB": 0.0}, "at_the_start": {"neighbours": {"N": {"count": 2, "shortest_Å": 2.02, "mean_Å": 2.06}, "Ta": {"count": 8, "shortest_Å": 2.59, "mean_Å": 2.96}}, "charge_e": -0.35, "volume_Å³": 19.8, "moment_μB": 0.0, "atoms_near": "N 0.27 0.55 -1.92; N -0.41 -1.40 1.50; Ta 0.88 -2.43 0.20; Ta 1.07 -0.37 2.50; Ta 2.22 -0.57 -1.72; Ta -1.60 1.70 -1.77; Ta 2.55 1.42 0.49; Ta -2.04 -0.04 2.26; N 0.89 -2.24 -1.97; N -2.34 -0.25 -2.05; Ta -0.67 -1.12 -2.85; N -0.33 1.04 3.05; Ta -3.31 -0.76 -0.38; N 1.27 2.97 1.15"}, "at_the_top": {"neighbours": {"N": {"count": 3, "shortest_Å": 2.05, "mean_Å": 2.25}, "Ta": {"count": 9, "shortest_Å": 2.55, "mean_Å": 3.05}}, "charge_e": -0.1, "volume_Å³": 18.5, "moment_μB": 0.7, "cell's_moment_μB": 0.7, "moment's_size_in_each_method_μB": {"r²SCAN": 0.7, "PBEsol": 0.0, "RPBE": 0.0}}, "moving_most_across_the_top": "the guest", "at_the_end": {"neighbours": {"N": {"count": 2, "shortest_Å": 2.14, "mean_Å": 2.19}, "Ta": {"count": 10, "shortest_Å": 2.46, "mean_Å": 3.02}}, "charge_e": -0.84, "volume_Å³": 19.7, "moment_μB": 0.0}, "jump_Å": 3.66, "neighbours_left_behind": 8, "other_atoms_that_moved_over_1_Å": [], "band": [[0.0, 0.0], [0.1, 0.13], [0.7, 0.41], [1.1, 0.51], [1.5, 0.33], [1.7, 0.38], [2.0, 0.25], [2.5, -0.71], [2.8, -0.98], [3.3, -1.21], [3.7, -1.43]], "moved_with_spin": false, "rise_in_the_cell's_pressure_from_start_to_top_GPa": -0.59, "estimated_change_at_a_relaxed_volume_eV": {"barrier": -0.02}}}, {"hop": 2, "cell": 1, "between_sites_of": "Ta", "no_barrier": "The guest hardly rests at its start, as its path rises by under 0.05 eV, on the band or in the single points.", "no_binding": "The pair falls from its start with hardly any barrier, so that is no resting place.", "substitution_energy_eV": {"r²SCAN": 1.34, "PBEsol": 1.47, "RPBE": 1.28}, "barrier_of_the_host's_own_atom_eV": {"r²SCAN": 1.17, "PBEsol": 1.09, "RPBE": 1.15}, "vacancy's_formation_energy_with_no_guest_eV": {"PBEsol": 1.79, "RPBE": 1.34}, "in_r²SCAN": {"with_no_vacancy": {"distance_from_the_site_Å": 0.5, "neighbours": {"N": {"count": 3, "shortest_Å": 2.03, "mean_Å": 2.06}, "Ta": {"count": 10, "shortest_Å": 2.51, "mean_Å": 3.01}}, "charge_e": 0.08, "volume_Å³": 15.2, "moment_μB": 0.0}, "at_the_start": {"neighbours": {"N": {"count": 3, "shortest_Å": 1.98, "mean_Å": 2.06}, "Ta": {"count": 8, "shortest_Å": 2.54, "mean_Å": 2.96}}, "charge_e": 0.1, "volume_Å³": 16.9, "moment_μB": 0.0, "atoms_near": "N 1.94 0.23 0.32; N -1.59 -1.33 -0.24; N -1.43 1.49 0.48; Ta -0.57 1.94 -1.54; Ta -1.33 -1.50 1.81; Ta 2.30 -1.70 -0.02; Ta -2.11 -0.30 -1.96; Ta -0.18 -2.83 -0.72; Ta 2.10 2.05 -0.45; N -0.67 0.07 2.92; Ta -0.31 3.15 0.99; Ta 2.67 0.62 2.17; N -0.35 -2.26 -2.73"}}}, {"hop": 3, "cell": 2, "between_sites_of": "Ta", "doubts": ["Some of these results are doubtful; see the notes after them."], "barrier_eV": {"r²SCAN": 0.64, "PBEsol": 0.66, "RPBE": 0.65}, "end_over_start_eV": {"r²SCAN": 0.34, "PBEsol": 0.25, "RPBE": 0.4}, "substitution_energy_eV": {"r²SCAN": 0.33, "PBEsol": 0.43, "RPBE": 0.31}, "binding_to_the_vacancy_eV": {"r²SCAN": 0.11, "PBEsol": 0.09, "RPBE": 0.09}, "activation_over_the_host's_own_atom_eV": {"r²SCAN": -0.19, "PBEsol": -0.01, "RPBE": -0.15}, "barrier_of_the_host's_own_atom_eV": {"r²SCAN": 0.72, "PBEsol": 0.58, "RPBE": 0.71}, "vacancy's_formation_energy_with_no_guest_eV": {"r²SCAN": 1.71, "PBEsol": 1.98, "RPBE": 1.4}, "log10_of_the_hop's_rate_per_s": {"100 °C": {"r²SCAN": 4.2, "PBEsol": 3.9, "RPBE": 4.1, "spread": 0.3}, "400 °C": {"r²SCAN": 8.3, "PBEsol": 8.2, "RPBE": 8.3, "spread": 0.1}}, "in_r²SCAN": {"with_no_vacancy": {"distance_from_the_site_Å": 0.2, "neighbours": {"N": {"count": 2, "shortest_Å": 2.15, "mean_Å": 2.26}, "Ta": {"count": 9, "shortest_Å": 2.54, "mean_Å": 2.9}}, "charge_e": -0.81, "volume_Å³": 19.1, "moment_μB": 0.0}, "at_the_start": {"neighbours": {"N": {"count": 1, "shortest_Å": 2.14, "mean_Å": 2.14}, "Ta": {"count": 9, "shortest_Å": 2.54, "mean_Å": 2.98}}, "charge_e": -0.91, "volume_Å³": 21.4, "moment_μB": 0.0, "atoms_near": "N -0.48 2.07 0.30; Ta -0.13 -1.52 2.03; Ta 2.04 0.05 -1.60; Ta -1.88 -1.79 -0.43; Ta -2.58 1.00 0.17; N 0.60 0.30 2.89; Ta -0.10 2.30 -2.02; Ta 1.56 -2.74 -0.43; Ta -1.04 1.85 2.39; N 1.51 -1.81 -2.25; N -2.12 1.93 -1.68; Ta 1.30 2.96 0.95; N -1.60 -1.93 -2.44; Ta -2.18 0.09 -2.74"}, "at_the_top": {"neighbours": {"N": {"count": 2, "shortest_Å": 2.38, "mean_Å": 2.48}, "Ta": {"count": 8, "shortest_Å": 2.4, "mean_Å": 2.99}}, "charge_e": -0.63, "volume_Å³": 20.2, "moment_μB": 0.0, "atoms_near": "N -0.78 0.15 2.25; Ta 0.87 -0.19 -2.23; N -1.77 1.86 -0.25; Ta -1.49 -1.74 1.32; Ta 1.16 -0.82 2.32; Ta -0.07 2.83 0.33; N 1.93 2.17 -0.19; Ta 2.65 -1.67 -0.25; Ta 0.29 -3.02 -1.04; Ta -2.38 1.69 1.83; N 0.15 -2.00 -2.80; Ta 2.63 1.62 1.67"}, "moving_most_across_the_top": "the guest", "at_the_end": {"neighbours": {"N": {"count": 1, "shortest_Å": 2.17, "mean_Å": 2.17}, "Ta": {"count": 9, "shortest_Å": 2.57, "mean_Å": 2.97}}, "charge_e": -0.67, "volume_Å³": 20.7, "moment_μB": 0.0}, "jump_Å": 2.2, "neighbours_left_behind": 6, "other_atoms_that_moved_over_1_Å": [], "band": [[0.0, 0.0], [0.4, 0.15], [0.9, 0.32], [1.5, 0.7], [1.8, 0.54], [2.0, 0.53], [2.1, 0.51], [2.2, 0.41]], "other_bands'_tops_eV": ["0.70"], "moved_with_spin": false, "rise_in_the_cell's_pressure_from_start_to_top_GPa": -0.11, "estimated_change_at_a_relaxed_volume_eV": {"barrier": 0.0}}, "notes_on_the_results": {"doubts": ["At the start, a host atom lies over 1 Å from its place in the hop of the host's own atom."]}}, {"hop": 4, "cell": 3, "between_sites_of": "Ta", "barrier_eV": {"r²SCAN": 0.11, "PBEsol": 0.07, "RPBE": 0.06}, "end_over_start_eV": {"r²SCAN": -3.63, "PBEsol": -3.29, "RPBE": -3.54}, "substitution_energy_eV": {"r²SCAN": 2.11, "PBEsol": 2.22, "RPBE": 2.03}, "binding_to_the_vacancy_eV": {"r²SCAN": -0.34, "PBEsol": -0.43, "RPBE": -0.29}, "activation_over_the_host's_own_atom_eV": {"r²SCAN": -0.06, "PBEsol": -0.1, "RPBE": -0.13}, "barrier_of_the_host's_own_atom_eV": {"r²SCAN": 0.5, "PBEsol": 0.61, "RPBE": 0.48}, "vacancy's_formation_energy_with_no_guest_eV": {"PBEsol": 2.78, "RPBE": 2.59}, "log10_of_the_hop's_rate_per_s": {"100 °C": {"r²SCAN": 11.5, "PBEsol": 11.9, "RPBE": 12.0, "spread": 0.5}, "400 °C": {"r²SCAN": 12.4, "PBEsol": 12.6, "RPBE": 12.7, "spread": 0.3}}, "in_r²SCAN": {"with_no_vacancy": {"distance_from_the_site_Å": 0.1, "neighbours": {"N": {"count": 5, "shortest_Å": 2.15, "mean_Å": 2.22}, "Ta": {"count": 9, "shortest_Å": 2.67, "mean_Å": 3.04}}, "charge_e": 0.38, "volume_Å³": 14.8, "moment_μB": 0.0}, "at_the_start": {"neighbours": {"N": {"count": 4, "shortest_Å": 2.12, "mean_Å": 2.16}, "Ta": {"count": 8, "shortest_Å": 2.63, "mean_Å": 3.07}}, "charge_e": 0.43, "volume_Å³": 16.3, "moment_μB": 0.0, "atoms_near": "N -1.74 1.14 0.40; N 0.96 1.91 0.14; N 2.05 -0.43 -0.53; N -0.71 -2.04 0.50; Ta 2.24 0.65 1.20; N -0.82 -0.91 -2.36; Ta -2.45 -0.85 0.92; Ta 1.39 -1.32 -2.19; Ta -2.24 1.07 -1.73; Ta -0.68 2.98 -0.39; Ta -0.81 -2.79 -1.41; Ta -1.49 1.92 2.41; Ta 0.95 -3.23 1.11"}, "at_the_top": {"neighbours": {"N": {"count": 4, "shortest_Å": 2.1, "mean_Å": 2.19}, "Ta": {"count": 8, "shortest_Å": 2.58, "mean_Å": 3.13}}, "charge_e": 0.34, "volume_Å³": 17.5, "moment_μB": 0.0, "atoms_near": "N -1.77 1.12 -0.15; N -0.77 -2.00 -0.04; N 0.96 1.90 -0.34; N 2.04 -0.43 -1.12; Ta 2.43 0.67 0.54; Ta -2.59 -0.88 0.44; Ta -1.48 1.89 1.89; N -0.81 -0.89 -2.85; Ta -0.68 2.98 -0.92; Ta -2.18 0.99 -2.22; Ta 0.91 -3.15 0.54; Ta 1.41 -1.35 -2.75; Ta -0.84 -2.80 -1.96"}, "moving_most_across_the_top": "the guest", "at_the_end": {"neighbours": {"N": {"count": 1, "shortest_Å": 2.18, "mean_Å": 2.18}, "Ta": {"count": 10, "shortest_Å": 2.68, "mean_Å": 2.91}}, "charge_e": -1.1, "volume_Å³": 20.6, "moment_μB": 0.0}, "jump_Å": 2.59, "neighbours_left_behind": 7, "other_atoms_that_moved_over_1_Å": [], "band": [[0.0, 0.0], [0.6, 0.08], [1.1, -0.56], [1.6, -0.95], [2.0, -2.17], [2.4, -3.26], [2.6, -3.54]], "moved_with_spin": false, "rise_in_the_cell's_pressure_from_start_to_top_GPa": -0.24, "estimated_change_at_a_relaxed_volume_eV": {"barrier": -0.01}}}], "run_times": ["r²SCAN relaxations and elastic bands in our DFT code, for a hop into a vacancy, 8 runs (107 atoms): 40 to 116 s each on one H200.", "searches for lower electronic states, and single points in r²SCAN, PBEsol and RPBE, in our DFT code, 14 runs (107 to 108 atoms): 52 to 171 s each on one H200.", "a search for paths on the learned potential PET-MAD-S 1.6, 4 runs (107 atoms): 378 to 685 s each on 4 vCPUs (AMD EPYC, Intel Xeon).", "r²SCAN relaxations in our DFT code, of a guest on the host's site, 4 runs (108 atoms): 12 to 18 s each on one H200.", "r²SCAN relaxation of an element's crystal in our DFT code, 2 runs (1 to 2 atoms): 11 to 12 s each on 8 vCPUs (AMD EPYC).", "PBEsol relaxation of an element's crystal in our DFT code, 2 runs (1 to 2 atoms): 8 to 9 s each on 8 vCPUs (AMD EPYC).", "RPBE relaxation of an element's crystal in our DFT code, 2 runs (1 to 2 atoms): 8 to 9 s each on 8 vCPUs (AMD EPYC).", "searches for lower electronic states, and single points in r²SCAN, PBEsol and RPBE, in our DFT code (108 atoms): 56 s on one H100."]}